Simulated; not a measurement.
{"material": "amorphous Zr₀.₆Si₀.₄O₁.₇₁N₀.₁₉ on GaN", "family": "amorphous insulators on GaN and silicon carbide", "design": {"channel": "GaN", "host": "Zr", "guest": "Si", "share": 0.4, "nitrogen": 0.1}, "what": "one cell of amorphous Zr₀.₆Si₀.₄O₁.₇₁N₀.₁₉", "formula": "Zr21N6O61Si14", "method": "Quenched from the melt with the learned potential PET-MAD, which also gave the vibrations, and relaxed with its cell in r²SCAN (our DFT code). The gap with vibrations is from one snapshot, so its difference from the gap at rest is noisy. A gap is at Γ. It passes over one filled level for every 20 anions, and up to as many empty ones that are spread over fewer than ten atoms. The optical permittivity is from r²SCAN in VASP.", "check_against_measurements": {"summary": "Barriers for holes were compared with 18 photoemission values from three groups, mostly of simple oxides on GaN. A change of insulator within one group's values was 0.63 eV off, against 1.03 eV for predicting no change, but among the metal oxides alone it was hardly better than predicting no change. Barriers for electrons failed the same check (1.6 eV off, no better than no change), and oxynitrides, the interface's own dipole and the other properties are unchecked.", "properties": {"barrier for holes": {"bar": "missed, with an error in a change of 0.63 eV, where 0.5 was allowed and predicting no change gives 1.03", "least_change_taken_as_resolved": "0.65 eV"}}, "failed": {"barrier for electrons": "an error in a change of 1.63 eV, against a bar of 0.50 and 1.60 for predicting no change"}}, "known_limit": "Against 12 measured cases on GaN and SiC, ten of this method's conduction edges were within about 0.8 eV, as often high as low. MgO's was about 3 eV too low, and that of an oxide of Al and Ti 1.5 eV too high. So a change in the barrier for electrons between insulators was no better than predicting none.", "caveats": ["By our own rule, a cell is partly crystallised if its cations' strongest Bragg peak is over half a perfect crystal's. Glassy ones have 0.15 to 0.4 of it, and some lie between.", "The hybrid's gaps of these glasses can miss those of real films by about 2 eV either way. Silica's is 9.9 eV against a measured 8.9 (Afanas'ev and Stesmans, 2000), and MgO's barriers on GaN are 2.3 eV for holes and 0.1 for electrons, against a measured 1.2 and 2.8 (Supardan and colleagues, 2019)."], "quench_ps": 14.1, "partly_crystallised": false, "density_g_cm3": 4.146, "optical_permittivity_zz": 3.869, "gap_ev": {"r2scan": 4.12, "hse06": 5.148, "dielectric_dependent_pbe0": 5.992, "dielectric_dependent_pbe0_with_vibrations": 6.047}, "cations": {"Si": {"anions_around": 4.071, "median_bond_angstrom": 1.646}, "Zr": {"anions_around": 6.333, "median_bond_angstrom": 2.15}}, "largest_force_left_ev_angstrom": 0.035, "structure_from_learned_potential": {"lattice_angstrom": [[11.038, 0.0, 0.0], [0.0, 11.038, 0.0], [0.0, 0.0, 11.038]], "sites_fractional": [["O", 0.8802, 0.6328, 0.5614], ["O", 0.2199, 0.4471, 0.1832], ["Zr", 0.4528, 0.4816, 0.3246], ["O", 0.9665, 0.8474, 0.001], ["Zr", 0.7749, 0.4262, 0.79], ["O", 0.1545, 0.0117, 0.3271], ["N", 0.8567, 0.544, 0.3213], ["O", 0.6147, 0.897, 0.1293], ["O", 0.575, 0.7445, 0.5943], ["Zr", 0.943, 0.9571, 0.6675], ["Si", 0.8777, 0.5159, 0.4695], ["Si", 0.871, 0.6971, 0.6931], ["O", 0.6095, 0.4136, 0.6988], ["O", 0.3323, 0.8528, 0.7173], ["Si", 0.6365, 0.8525, 0.6753], ["O", 0.2947, 0.533, 0.9468], ["O", 0.4265, 0.656, 0.4545], ["Si", 0.3502, 0.9029, 0.1351], ["Zr", 0.4251, 0.2055, 0.0563], ["O", 0.6013, 0.1539, 0.0679], ["O", 0.2945, 0.4529, 0.419], ["O", 0.7372, 0.9793, 0.2822], ["O", 0.8374, 0.2295, 0.1031], ["O", 0.8503, 0.0473, 0.5238], ["Zr", 0.3386, 0.0504, 0.3524], ["O", 0.9137, 0.1387, 0.3116], ["Si", 0.9552, 0.1843, 0.1763], ["Zr", 0.9895, 0.6722, 0.923], ["O", 0.5411, 0.0616, 0.3435], ["O", 0.9942, 0.0644, 0.0934], ["O", 0.4406, 0.0739, 0.9214], ["O", 0.5398, 0.3916, 0.4637], ["N", 0.0505, 0.3033, 0.1979], ["O", 0.2784, 0.2249, 0.3037], ["Zr", 0.0265, 0.067, 0.441], ["Si", 0.345, 0.1744, 0.6464], ["O", 0.4686, 0.3283, 0.9278], ["Si", 0.022, 0.9839, 0.9669], ["Zr", 0.8336, 0.8831, 0.1529], ["Zr", 0.122, 0.8159, 0.355], ["Zr", 0.184, 0.4816, 0.5473], ["O", 0.1332, 0.6444, 0.2788], ["Zr", 0.2484, 0.6369, 0.1248], ["N", 0.6194, 0.6, 0.352], ["O", 0.7123, 0.2707, 0.3106], ["Zr", 0.6705, 0.3194, 0.1408], ["Zr", 0.8326, 0.1763, 0.9158], ["Si", 0.565, 0.7077, 0.4423], ["Zr", 0.3135, 0.9575, 0.8575], ["O", 0.398, 0.8611, 0.0035], ["O", 0.0093, 0.277, 0.9312], ["O", 0.7804, 0.4236, 0.5398], ["O", 0.477, 0.1369, 0.6972], ["O", 0.0196, 0.4692, 0.4521], ["O", 0.7747, 0.7173, 0.1715], ["O", 0.2984, 0.5782, 0.7148], ["O", 0.1669, 0.6728, 0.5234], ["O", 0.3517, 0.3225, 0.6446], ["N", 0.9657, 0.0479, 0.8358], ["O", 0.6622, 0.2152, 0.571], ["O", 0.2217, 0.3362, 0.8404], ["O", 0.1817, 0.7306, 0.9054], ["Zr", 0.6013, 0.9818, 0.9674], ["Si", 0.6411, 0.3682, 0.5599], ["O", 0.7839, 0.8218, 0.6712], ["Zr", 0.0796, 0.2254, 0.7569], ["O", 0.2438, 0.2613, 0.0655], ["O", 0.7343, 0.3453, 0.9389], ["O", 0.6929, 0.4968, 0.1457], ["O", 0.2311, 0.822, 0.1717], ["O", 0.2902, 0.8761, 0.4427], ["O", 0.4869, 0.3404, 0.1896], ["O", 0.6875, 0.1141, 0.804], ["O", 0.3995, 0.608, 0.197], ["O", 0.6056, 0.8363, 0.3885], ["O", 0.2521, 0.1178, 0.7481], ["O", 0.8757, 0.2829, 0.7524], ["O", 0.1662, 0.9806, 0.9523], ["O", 0.9884, 0.7793, 0.7356], ["O", 0.054, 0.1021, 0.6158], ["Si", 0.2199, 0.6065, 0.839], ["Zr", 0.7261, 0.1193, 0.3975], ["O", 0.5944, 0.8701, 0.8134], ["O", 0.0897, 0.5374, 0.8256], ["O", 0.3416, 0.0507, 0.1477], ["N", 0.0351, 0.5583, 0.064], ["Si", 0.7314, 0.5959, 0.2471], ["O", 0.6288, 0.9846, 0.6067], ["Zr", 0.3187, 0.7543, 0.5679], ["Si", 0.6173, 0.115, 0.6762], ["Zr", 0.0235, 0.5008, 0.2464], ["Si", 0.2056, 0.2984, 0.2049], ["N", 0.8414, 0.6041, 0.8106], ["O", 0.7808, 0.0018, 0.9967], ["O", 0.0337, 0.8958, 0.5085], ["O", 0.9693, 0.8615, 0.2703], ["Si", 0.5831, 0.9295, 0.2751], ["O", 0.1041, 0.3412, 0.6278], ["O", 0.3224, 0.1174, 0.5165], ["Zr", 0.3846, 0.4064, 0.8013], ["Zr", 0.1266, 0.3982, 0.9891], ["O", 0.434, 0.8868, 0.2567]]}, "structure_after_r2scan": {"lattice_angstrom": [[11.54, -0.162, 0.234], [-0.162, 10.711, 0.076], [0.234, 0.076, 10.925]], "sites_fractional": [["O", 0.8877, 0.6291, 0.559], ["O", 0.2092, 0.4506, 0.1829], ["Zr", 0.458, 0.4744, 0.3268], ["O", 0.9717, 0.8488, 0.9995], ["Zr", 0.7638, 0.4286, 0.7839], ["O", 0.1569, 0.017, 0.3418], ["N", 0.8504, 0.5491, 0.3174], ["O", 0.582, 0.8983, 0.1222], ["O", 0.6033, 0.7248, 0.596], ["Zr", 0.9381, 0.9663, 0.6638], ["Si", 0.8676, 0.5121, 0.4648], ["Si", 0.8757, 0.6977, 0.6908], ["O", 0.5991, 0.4143, 0.7004], ["O", 0.3604, 0.8654, 0.7115], ["Si", 0.6478, 0.8403, 0.6783], ["O", 0.2824, 0.5543, 0.9596], ["O", 0.4338, 0.6612, 0.4718], ["Si", 0.3431, 0.8946, 0.1519], ["Zr", 0.4252, 0.2017, 0.0521], ["O", 0.5966, 0.1594, 0.0573], ["O", 0.3003, 0.4584, 0.417], ["O", 0.7237, 0.9773, 0.2653], ["O", 0.8442, 0.2477, 0.0933], ["O", 0.8431, 0.0452, 0.5178], ["Zr", 0.3337, 0.0519, 0.3585], ["O", 0.8983, 0.1335, 0.2971], ["Si", 0.9491, 0.1906, 0.1663], ["Zr", 0.9928, 0.6729, 0.9131], ["O", 0.5401, 0.0666, 0.3354], ["O", 0.9868, 0.067, 0.0864], ["O", 0.4378, 0.0445, 0.9366], ["O", 0.5366, 0.3832, 0.4644], ["N", 0.0525, 0.2992, 0.1917], ["O", 0.2712, 0.2296, 0.3048], ["Zr", 0.0078, 0.0587, 0.4209], ["Si", 0.3666, 0.1593, 0.6557], ["O", 0.458, 0.3308, 0.9224], ["Si", 0.0274, 0.989, 0.9597], ["Zr", 0.8527, 0.8956, 0.1631], ["Zr", 0.1234, 0.8108, 0.3777], ["Zr", 0.1573, 0.4877, 0.5055], ["O", 0.1215, 0.629, 0.3031], ["Zr", 0.2577, 0.6372, 0.1391], ["N", 0.6165, 0.599, 0.3495], ["O", 0.7112, 0.2695, 0.3058], ["Zr", 0.6698, 0.3199, 0.1354], ["Zr", 0.8425, 0.1839, 0.9075], ["Si", 0.5696, 0.7052, 0.4485], ["Zr", 0.3081, 0.9337, 0.8703], ["O", 0.3572, 0.8201, 0.0249], ["O", 0.0202, 0.2808, 0.9131], ["O", 0.7644, 0.428, 0.5399], ["O", 0.4866, 0.1211, 0.7161], ["O", 0.9932, 0.4434, 0.4448], ["O", 0.7761, 0.7322, 0.1769], ["O", 0.3199, 0.595, 0.7263], ["O", 0.1653, 0.674, 0.5392], ["O", 0.3753, 0.3097, 0.6486], ["N", 0.9737, 0.0534, 0.8303], ["O", 0.6575, 0.2116, 0.5715], ["O", 0.2328, 0.3439, 0.8353], ["O", 0.1857, 0.7596, 0.8697], ["Zr", 0.6129, 0.9831, 0.9637], ["Si", 0.6312, 0.3663, 0.561], ["O", 0.7904, 0.8211, 0.6723], ["Zr", 0.1045, 0.2201, 0.7472], ["O", 0.2492, 0.2633, 0.0631], ["O", 0.7281, 0.3438, 0.9369], ["O", 0.6979, 0.5028, 0.14], ["O", 0.2237, 0.819, 0.2052], ["O", 0.2777, 0.8745, 0.4534], ["O", 0.4917, 0.3406, 0.1883], ["O", 0.6962, 0.1073, 0.8012], ["O", 0.3982, 0.6091, 0.2082], ["O", 0.5962, 0.8413, 0.3906], ["O", 0.2578, 0.1078, 0.7452], ["O", 0.8663, 0.2923, 0.7485], ["O", 0.1653, 0.9954, 0.9539], ["O", 0.985, 0.7853, 0.7336], ["O", 0.0458, 0.1166, 0.5958], ["Si", 0.2275, 0.6216, 0.8391], ["Zr", 0.718, 0.1127, 0.3927], ["O", 0.6061, 0.854, 0.8192], ["O", 0.1036, 0.546, 0.8265], ["O", 0.3369, 0.046, 0.153], ["N", 0.0317, 0.5602, 0.0593], ["Si", 0.7304, 0.6005, 0.2464], ["O", 0.6318, 0.9747, 0.6077], ["Zr", 0.3214, 0.7517, 0.5792], ["Si", 0.6203, 0.1059, 0.6804], ["Zr", 0.0099, 0.4993, 0.2354], ["Si", 0.2017, 0.2963, 0.2017], ["N", 0.8485, 0.6014, 0.8124], ["O", 0.7822, 0.0073, 0.0022], ["O", 0.0251, 0.8917, 0.5169], ["O", 0.972, 0.8834, 0.29], ["Si", 0.5711, 0.9297, 0.2707], ["O", 0.127, 0.358, 0.6289], ["O", 0.3592, 0.1085, 0.5212], ["Zr", 0.3926, 0.4155, 0.7873], ["Zr", 0.1337, 0.401, 0.9824], ["O", 0.4237, 0.8839, 0.2712]]}, "run_times": ["r²SCAN and HSE06 on the channel's crystal in our DFT code (4 atoms): 11 s on 16 vCPUs (Intel Xeon).", "melt, quench and vibrations of the glass with PET-MAD, 6 runs (102 atoms): 2,587 to 2,703 s each on 4 vCPUs (AMD EPYC).", "r²SCAN relaxation of the glass in our DFT code, 6 runs (102 atoms): 166 to 780 s each on 16 vCPUs (AMD EPYC, Intel Xeon).", "levels of the glass in our DFT code, once with HSE06 and twice with dielectric-dependent PBE0, 6 runs (102 atoms): 200 to 334 s each on 16 vCPUs (AMD EPYC, Intel Xeon).", "melt and quench of the insulator on the channel with PET-MAD, 10 runs (293 atoms): 1,430 to 2,795 s each on 16 vCPUs (AMD EPYC, Intel Xeon).", "r²SCAN relaxation of the stack in our DFT code, 10 runs (383 atoms): 269 to 546 s each on 16 vCPUs (AMD EPYC, Intel Xeon)."]}